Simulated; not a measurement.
{"formula": "TiFeZn4", "space_group": "F-43m", "property": "electric field gradients and quadrupole couplings", "method": {"name": "r²SCAN", "program": "dft", "known_error": "In our tests on 74 crystals, none a known magnet or with a U, 83 quadrupole couplings lay typically 10% from the measured ones, but small ones can be far off, and in four salts with nearly degenerate d orbitals Fe's Mössbauer splittings were mostly 1.6 to 3 times too large."}, "notes": ["The gradients are for atoms at rest. Vzz is the tensor's principal value of largest size. A coupling is the size of eQVzz/h, for the isotope's tabulated quadrupole moment Q (Stone, IAEA, INDC(NDS)-0833, 2021).", "The gradients are those of the magnetic state, whose order, uneven filling of the orbitals or slight distortion can give a site a gradient or an asymmetry that the structure's symmetry forbids. Where it makes a site's atoms differ, the largest is given. An NQR line leaves out the hyperfine field of that order, which would split it.", "The remaining notes are on the crystal's structure and ground state.", "r²SCAN puts the magnetic metals Cr, Fe and Co too low in energy beside many of their compounds, so one that has been made can seem unstable, most of all where that element is among its competing phases.", "r²SCAN can give a metal moments that are too large, or that the real one lacks, and can choose the wrong order."], "values": {"sites": {"Ti": {"Vzz_1e21_V_per_m2": 0.0}, "Fe": {"Vzz_1e21_V_per_m2": 0.0}, "Zn": {"Vzz_1e21_V_per_m2": -0.79, "asymmetry": 0.0, "Vzz_axis": "along ⟨111⟩", "isotope": "67Zn", "quadrupole_coupling_size_MHz": 2.33, "highest_NQR_line_MHz": 0.699}}}, "structure": {"cell": {"a": 6.945}, "sites": [["Ti", "4a", 0, 0, 0], ["Fe", "4c", 0.25, 0.25, 0.25], ["Zn", "16e", 0.6246, 0.6246, 0.6246]], "relaxed_in": "r²SCAN", "starting_structure": "a calculated one from the Alexandria database"}, "ground_state": {"method": "r²SCAN", "program": "dft", "energy_above_hull_meV_per_atom": 77, "magnetic_order": "ferrimagnetic"}, "notes_on_the_results": {"notes": ["Among the atoms of Zn, Vzz lies along 4 different directions."]}, "run_times": {"this_property": ["r²SCAN single point with electric field gradients (6 atoms, 17×17×17 k-mesh, spin-polarised): 28 s on 16 vCPUs (Intel Xeon).", "r²SCAN single point with electric field gradients (6 atoms, 13×13×13 k-mesh, spin-polarised): 59 s on 4 vCPUs (Intel Xeon).", "Together these used 11 vCPU-minutes."]}}